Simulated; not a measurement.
{"material": "amorphous SiO₂/largely crystalline HfO₂ with an oxide layer of 50% Sc and 50% Zr", "family": "dipole layers between amorphous silica and largely crystalline hafnia", "design": {"dopant": "Sc", "codopant": "Zr", "share": 50}, "added_cations_1e14_per_cm2": {"Sc": 3.63, "Zr": 3.63}, "method": "Learned potentials made this structure. NEP89 quenched the two films, and PET-MAD relaxed them, and then, with every mass set to 25 u, melted the middle of the stack at 5000 K, held it at 3200 K for 4.5 ps, cooled it to 1400 K in 9 ps and then to 100 K, and relaxed it. r²SCAN at 500 eV (PAW, Γ point, dipole correction) then relaxed it for up to 12 steps, towards 0.12 eV/Å. Atoms tagged 0 stayed where the potentials put them, and those tagged 2 moved as one body. The undoped stacks' and crystalline oxides' values were calculated beforehand in the DFT code, with the same PAW files. A threshold shift is the vacuum step of a blank, which is the same stack with a layer of HfO₂, less this stack's.", "check_against_measurements": "This method missed its check: for six elements, differences between mean shifts were 0.32 V off, where 0.25 was allowed and predicting no change gives 0.44. That supports a large change's direction, and not its size. The other quantities are unchecked. Measured with Sc alone, in other stacks: −0.05 V for a whole film of its oxide, with fixed charge taken out (Adachi et al., ECS Transactions 11(4), 157, 2007). No measured shift was compared for Zr.", "limits": "There is no silicon channel, gate metal or fixed charge, and the layer was put at the interface by hand. The potentials have no explicit long-range electrostatics. PET-MAD's energies favour large dipoles more than r²SCAN's do, so it probably exaggerates differences between layers. The slab's free faces can set its gap. The melt's height is fixed by an assumed volume for each oxide, which the added thickness mostly repeats.", "note": "This is one small glass. Its step scatters from glass to glass by 0.6 to 1.2 V, depending on the layer, so only the mean of many is a prediction. A state's shares are as the DFT code divides it among the atoms, and another division would give other shares.", "zero_of_the_shifts": "The blank only adds HfO₂ to HfO₂, which should shift nothing, yet its vacuum step lies 0.26 ± 0.05 V from that of the stack with no layer, for an unknown cause. So the zero of these shifts is unsure by about that much, and those from the blank were mostly more negative than the measured ones. This layer's mean shift is negative from the blank and positive from the stack with no layer, so the calculation doesn't show which way it moves a threshold.", "threshold_shift_of_all_cells_V": {"mean": -0.01, "standard_error": 0.059, "cells": 127, "mean_from_the_stack_with_no_layer": 0.251}, "r2SCAN": {"vacuum_step_hafnia_less_silica_eV": -1.808, "slab_gap_eV": 3.983, "highest_filled_state_shares": {"O": 0.94, "Si": 0.0, "Hf": 0.03, "Zr": 0.02, "Sc": 0.01}, "lowest_empty_state_shares": {"O": 0.41, "Si": 0.0, "Hf": 0.58, "Zr": 0.01, "Sc": 0.01}, "threshold_shift_V": 0.106, "largest_force_left_eV_per_angstrom": 0.061, "dopants": {"Sc": {"effective_coordination_number": 5.16, "oxygen_bond_angstrom": 2.101, "share_of_its_oxygens_on_Si": 0.21, "share_of_its_oxygens_on_Hf": 0.68}, "Zr": {"effective_coordination_number": 5.48, "oxygen_bond_angstrom": 2.09, "share_of_its_oxygens_on_Si": 0.45, "share_of_its_oxygens_on_Hf": 0.5}}, "Si_O_Si_bridges": 42, "oxygens_on_one_Si": 13, "O_O_bonds": 0}, "structure_from_the_learned_potentials": {"cell_angstrom": [10.5, 10.5, 29.0], "elements": "O O O O O Si Si Si Si O Si Si O O O O O O O O Si Si O O Si Si O O O O Si O O Si Si O O Si O O Si Si Si Si O Si O O O O O O Si Si O O O Si O O O O O Si O O O O O Si O O Hf O Hf Hf Hf Hf O O O O O O O O O O O Hf O O O O O O O O O O O O O O Hf Hf Hf O O O O O Hf Hf Hf O O O O O Hf Hf Hf Hf Hf Hf O Hf O Hf Hf O O O O O Hf Hf O O Hf O O O O O Zr Sc Sc O O O Zr O O O Zr Sc O O O O Zr O Sc O", "tags": "0110100111100100111001010110001111000011111110111000011100000000001110012211112111212112212221211212122112122121212112121221222211221111212221121111111111111111111111", "positions_angstrom": [[1.5, 6.109, 8.758], [4.791, 7.358, 12.188], [0.131, 10.111, 11.899], [9.453, 1.032, 5.431], [0.66, 7.093, 16.054], [4.208, 8.184, 6.436], [9.647, 2.476, 6.226], [7.901, 6.396, 14.953], [0.687, 8.603, 11.619], [3.967, 9.494, 10.768], [7.663, 3.946, 9.68], [3.072, 6.487, 8.625], [7.533, 4.379, 8.127], [9.688, 6.404, 10.055], [8.498, 3.562, 5.813], [2.8, 2.696, 7.75], [2.34, 1.531, 10.154], [9.26, 3.792, 10.066], [2.588, 1.476, 13.086], [9.347, 2.106, 7.789], [7.524, 4.675, 6.541], [9.12, 5.21, 10.922], [7.769, 8.031, 7.87], [6.376, 2.331, 13.09], [6.704, 9.218, 7.9], [0.252, 7.083, 9.098], [8.926, 5.144, 14.751], [3.265, 4.152, 5.666], [8.193, 6.123, 6.157], [9.105, 8.671, 5.63], [2.059, 2.155, 11.668], [10.167, 9.79, 15.933], [9.375, 0.618, 9.885], [6.895, 1.782, 11.682], [9.963, 10.041, 5.943], [0.976, 9.902, 5.423], [5.645, 8.907, 6.715], [2.952, 1.328, 8.615], [6.036, 0.513, 11.16], [7.471, 5.232, 10.703], [5.415, 6.976, 13.611], [3.629, 8.001, 11.272], [9.853, 0.919, 11.388], [9.975, 8.234, 16.464], [0.642, 8.393, 9.975], [2.338, 2.895, 6.194], [8.472, 1.411, 12.095], [3.528, 6.858, 10.125], [5.118, 8.241, 14.567], [3.351, 7.867, 7.789], [0.69, 3.065, 6.062], [9.98, 10.101, 7.565], [4.397, 5.188, 6.304], [5.121, 10.308, 10.036], [5.977, 9.15, 9.318], [8.98, 7.62, 15.157], [5.934, 4.643, 6.101], [2.359, 10.478, 6.038], [3.961, 5.355, 7.872], [3.424, 9.337, 5.616], [2.252, 0.192, 7.67], [2.692, 1.472, 5.444], [4.458, 0.77, 8.879], [8.807, 7.499, 6.763], [10.143, 7.243, 7.626], [4.354, 6.725, 5.689], [2.236, 8.355, 11.999], [9.733, 5.064, 12.368], [6.849, 2.698, 10.3], [9.003, 0.622, 8.346], [7.481, 0.161, 7.917], [10.367, 7.653, 12.614], [3.905, 4.898, 23.148], [5.055, 3.147, 23.573], [7.4, 6.442, 18.294], [1.829, 3.057, 17.98], [9.662, 1.119, 16.376], [9.936, 8.322, 19.593], [10.305, 3.156, 23.577], [0.766, 10.145, 20.008], [6.173, 6.892, 19.871], [0.503, 3.063, 19.848], [2.613, 3.154, 23.524], [3.653, 3.467, 15.147], [5.375, 4.898, 21.759], [3.599, 6.534, 19.516], [8.751, 10.063, 19.364], [5.374, 8.4, 21.756], [10.301, 10.155, 23.572], [4.223, 8.653, 16.23], [7.859, 10.154, 23.522], [7.901, 8.404, 21.565], [5.376, 1.401, 21.754], [6.865, 6.211, 16.21], [2.61, 10.151, 23.519], [8.643, 1.952, 18.215], [2.682, 9.992, 16.087], [2.654, 1.406, 21.564], [0.502, 1.138, 18.065], [2.652, 8.405, 21.56], [8.908, 2.167, 14.903], [5.052, 10.15, 23.569], [5.05, 6.648, 23.572], [5.78, 4.992, 18.113], [4.824, 4.896, 16.167], [1.24, 10.156, 22.046], [4.505, 1.39, 19.584], [7.903, 4.902, 21.567], [10.301, 6.652, 23.573], [6.306, 3.331, 16.199], [7.858, 6.657, 23.522], [8.644, 8.091, 17.616], [6.493, 3.15, 22.047], [7.112, 10.168, 18.141], [1.243, 3.157, 22.048], [0.521, 8.566, 17.928], [8.371, 4.659, 18.358], [7.905, 1.406, 21.566], [6.038, 10.068, 19.972], [7.862, 3.154, 23.524], [4.4, 4.756, 19.627], [3.902, 8.399, 23.145], [9.153, 8.403, 23.15], [6.998, 3.181, 18.09], [6.489, 6.65, 22.048], [9.156, 4.902, 23.151], [2.608, 6.655, 23.515], [3.908, 1.4, 23.148], [3.341, 3.088, 19.72], [9.898, 1.249, 19.715], [6.491, 10.151, 22.047], [0.124, 8.405, 21.76], [3.519, 10.146, 19.716], [5.998, 3.168, 19.927], [0.882, 6.736, 19.904], [3.764, 6.689, 16.401], [9.156, 1.405, 23.151], [4.579, 8.351, 19.602], [0.126, 1.409, 21.761], [2.654, 4.9, 21.562], [1.238, 6.654, 22.044], [8.866, 6.668, 19.702], [0.85, 4.859, 17.952], [0.124, 4.904, 21.758], [0.926, 4.241, 14.182], [5.694, 8.702, 17.749], [2.843, 4.557, 13.545], [9.703, 3.493, 13.66], [10.147, 5.056, 19.529], [2.186, 6.358, 13.673], [7.02, 6.704, 13.619], [4.774, 5.546, 14.145], [3.027, 1.399, 15.098], [2.599, 3.678, 11.75], [3.177, 1.399, 17.925], [5.932, 1.336, 18.143], [0.242, 6.354, 14.088], [6.612, 1.703, 14.995], [3.363, 4.482, 17.658], [7.692, 0.367, 16.352], [0.38, 2.144, 11.809], [1.322, 2.215, 16.109], [2.064, 10.148, 18.18], [4.885, 0.76, 15.282], [2.118, 6.519, 17.812], [3.125, 8.411, 18.064]]}, "structure_after_r2SCAN": {"cell_angstrom": [10.5, 10.5, 29.0], "elements": "O O O O O Si Si Si Si O Si Si O O O O O O O O Si Si O O Si Si O O O O Si O O Si Si O O Si O O Si Si Si Si O Si O O O O O O Si Si O O O Si O O O O O Si O O O O O Si O O Hf O Hf Hf Hf Hf O O O O O O O O O O O Hf O O O O O O O O O O O O O O Hf Hf Hf O O O O O Hf Hf Hf O O O O O Hf Hf Hf Hf Hf Hf O Hf O Hf Hf O O O O O Hf Hf O O Hf O O O O O Zr Sc Sc O O O Zr O O O Zr Sc O O O O Zr O Sc O", "tags": "0110100111100100111001010110001111000011111110111000011100000000001110012211112111212112212221211212122112122121212112121221222211221111212221121111111111111111111111", "positions_angstrom": [[1.5, 6.109, 8.758], [4.722, 7.351, 12.163], [0.02, 10.065, 11.941], [9.453, 1.032, 5.431], [0.452, 6.906, 15.974], [4.208, 8.184, 6.436], [9.647, 2.476, 6.226], [7.739, 6.156, 14.852], [0.617, 8.572, 11.627], [3.9, 9.469, 10.726], [7.6, 3.915, 9.663], [3.072, 6.487, 8.625], [7.533, 4.379, 8.127], [9.68, 6.326, 10.024], [8.498, 3.562, 5.813], [2.8, 2.696, 7.75], [2.266, 1.46, 10.109], [9.184, 3.729, 10.082], [2.479, 1.396, 12.983], [9.347, 2.106, 7.789], [7.524, 4.675, 6.541], [9.053, 5.171, 10.893], [7.769, 8.031, 7.87], [6.252, 2.332, 12.999], [6.704, 9.218, 7.9], [0.238, 7.057, 9.097], [8.774, 4.92, 14.705], [3.265, 4.152, 5.666], [8.193, 6.123, 6.157], [9.105, 8.671, 5.63], [1.96, 2.097, 11.588], [9.926, 9.588, 15.74], [9.331, 0.561, 9.886], [6.808, 1.762, 11.619], [9.963, 10.041, 5.943], [0.976, 9.902, 5.423], [5.645, 8.907, 6.715], [2.952, 1.328, 8.615], [5.989, 0.456, 11.15], [7.412, 5.211, 10.666], [5.321, 6.805, 13.534], [3.551, 7.994, 11.266], [9.768, 0.869, 11.386], [9.74, 8.051, 16.33], [0.591, 8.369, 9.988], [2.338, 2.895, 6.194], [8.384, 1.409, 12.055], [3.478, 6.841, 10.137], [5.076, 8.018, 14.569], [3.351, 7.867, 7.789], [0.69, 3.065, 6.062], [9.98, 10.101, 7.565], [4.397, 5.188, 6.304], [5.08, 10.264, 10.015], [5.96, 9.121, 9.309], [8.783, 7.406, 15.036], [5.934, 4.643, 6.101], [2.359, 10.478, 6.038], [3.961, 5.355, 7.872], [3.424, 9.337, 5.616], [2.252, 0.192, 7.67], [2.692, 1.472, 5.444], [4.458, 0.77, 8.879], [8.807, 7.499, 6.763], [10.143, 7.243, 7.626], [4.354, 6.725, 5.689], [2.175, 8.369, 12.028], [9.624, 5.005, 12.354], [6.76, 2.664, 10.237], [9.003, 0.622, 8.346], [7.481, 0.161, 7.917], [10.281, 7.59, 12.566], [3.543, 4.665, 22.979], [4.693, 2.914, 23.404], [7.121, 6.219, 18.161], [1.55, 2.836, 17.826], [9.42, 0.904, 16.227], [9.649, 8.107, 19.424], [9.942, 2.924, 23.408], [0.467, 9.921, 19.846], [5.85, 6.659, 19.715], [0.209, 2.842, 19.698], [2.25, 2.922, 23.355], [3.465, 3.294, 15.028], [5.013, 4.666, 21.59], [3.297, 6.292, 19.368], [8.447, 9.856, 19.209], [5.012, 8.167, 21.588], [9.939, 9.923, 23.403], [3.945, 8.386, 16.083], [7.497, 9.921, 23.353], [7.539, 8.171, 21.396], [5.014, 1.169, 21.585], [6.668, 5.971, 16.077], [2.248, 9.919, 23.35], [8.402, 1.765, 18.055], [2.463, 9.786, 15.918], [2.292, 1.174, 21.396], [0.253, 0.926, 17.907], [2.29, 8.173, 21.391], [8.713, 1.996, 14.783], [4.69, 9.918, 23.4], [4.687, 6.416, 23.403], [5.516, 4.763, 17.967], [4.624, 4.671, 16.021], [0.878, 9.924, 21.878], [4.228, 1.158, 19.385], [7.541, 4.67, 21.398], [9.938, 6.42, 23.404], [6.097, 3.114, 16.067], [7.496, 6.424, 23.354], [8.378, 7.873, 17.47], [6.131, 2.918, 21.878], [6.829, 9.914, 17.971], [0.881, 2.924, 21.88], [0.209, 8.452, 17.77], [8.097, 4.444, 18.227], [7.542, 1.173, 21.397], [5.725, 9.832, 19.797], [7.5, 2.921, 23.355], [4.112, 4.517, 19.461], [3.54, 8.167, 22.976], [8.791, 8.171, 22.981], [6.745, 2.954, 17.952], [6.127, 6.417, 21.879], [8.794, 4.67, 22.982], [2.246, 6.422, 23.346], [3.546, 1.167, 22.979], [3.05, 2.845, 19.566], [9.618, 1.023, 19.542], [6.129, 9.919, 21.878], [-0.238, 8.173, 21.591], [3.212, 9.926, 19.526], [5.696, 2.935, 19.764], [0.568, 6.523, 19.723], [3.508, 6.437, 16.237], [8.794, 1.173, 22.982], [4.257, 8.117, 19.436], [-0.236, 1.176, 21.592], [2.292, 4.668, 21.394], [0.876, 6.422, 21.875], [8.558, 6.461, 19.57], [0.569, 4.623, 17.791], [-0.238, 4.672, 21.589], [0.794, 4.107, 14.097], [5.396, 8.459, 17.593], [2.691, 4.438, 13.446], [9.56, 3.35, 13.597], [9.847, 4.837, 19.361], [2.033, 6.249, 13.563], [6.904, 6.456, 13.49], [4.622, 5.386, 14.02], [2.836, 1.22, 14.987], [2.488, 3.621, 11.637], [2.933, 1.19, 17.718], [5.688, 1.104, 17.984], [0.098, 6.21, 13.976], [6.438, 1.518, 14.841], [3.092, 4.272, 17.516], [7.463, 0.16, 16.218], [0.292, 2.096, 11.761], [1.09, 2.03, 15.955], [1.792, 9.927, 17.982], [4.694, 0.618, 15.115], [1.892, 6.22, 17.634], [2.815, 8.158, 17.897]]}, "run_times": ["melt and quench of 2 cells with the learned potential PET-MAD, 64 runs (166 atoms): 2,042 to 5,586 s each on 4 vCPUs (AMD EPYC, Intel Xeon).", "r²SCAN relaxation, 128 runs (166 atoms): 121 to 901 s each on 16 vCPUs (AMD EPYC, Intel Xeon).", "HSE06 single point, 4 runs (166 atoms): 577 to 1,641 s each on 16 vCPUs (AMD EPYC, Intel Xeon)."]}